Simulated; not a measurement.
{"molecule": "Ta(SiMe3)Cl4", "what": "The cross section and rate for the ionisation of tetrachloro(trimethylsilyl)tantalum by electrons, with its polarisability, in the gas", "formula": "C3H9Cl4SiTa", "ligands": {"SiMe3": "trimethylsilyl"}, "about": "Each species is calculated as one molecule in vacuum, in its lowest form found. Molecules are chosen to fill series, and some have never been made.", "series": ["The ions of TaCl4X, in the gas"], "method": {"structure": "The lowest form found of the neutral, a singlet, from starts that the learned potential OrbMol-v2 proposed. It was relaxed in ωB97X-D3(BJ), in PySCF.", "cross_section": "The binary-encounter-Bethe (BEB) model of Kim and Rudd (Phys. Rev. A 50, 3954), a formula with no fitted constant, on the binding and kinetic energies of Hartree–Fock orbitals from PySCF 2.15.1. Those are in def2-TZVP. The level with the largest share (97%) of the orbital that ωB97X-D3(BJ)'s ion lacks is moved to ωB97M-V's vertical ionisation energy, as is any that lies above that, and the others keep Hartree–Fock's energies, which are often too deep. The rates depend strongly on those levels, so they're rougher than the peak. It's the total over all the ions that a collision gives, but leaves out excitation followed by autoionisation. Orbitals of like energies are listed together. Atoms beyond Ne have that basis uncontracted, and SBKJC core potentials, after Huo and Kim (Chem. Phys. Lett. 319, 576). Ionisation from those cores is left out.", "on_G₀W₀'s_levels": "The same sum, on ωB97X-D3(BJ)'s orbitals in that basis, with their binding energies from PySCF's G₀W₀ (density-fitted, by analytic continuation), and with no level moved. Each estimates a band of the photoelectron spectrum, without spin–orbit coupling, though beyond about 20 eV a real band often breaks up into satellites. Levels that DFT puts deeper than 40 eV only keep DFT's energies, and are marked so. A level's make-up is Löwdin's, in the free atoms' orbitals.", "dipole_and_polarisability": "ωB97M-V without its VV10 term, in PySCF, with all electrons in x2c-TZVPPall and diffuse functions. The polarisability is the electronic part alone, from the dipole in small static fields."}, "checks_against_measurements": ["On 1 measured peak cross section of a transition metal's compound, BEB on Hartree–Fock's levels is off by 0.30 Å² (2.0%), but that is too few to judge. BEB on G₀W₀'s levels is off by 9.7%.", "The rates, and the cross sections away from the peak, aren't checked.", "On 23 measured first photoelectron bands of transition metals' compounds (mostly closed shells), G₀W₀ is off by a mean of 0.25 eV (2.6%) and at most 0.7 eV, which passes the limit of 5% that was set beforehand. Their deeper levels aren't checked.", "On 16 measured polarisabilities (of hydrides, halides, three metallocenes and OsO4), ωB97M-V is off by a mean of 0.31 Å³ (3.6%), which passes the limit of 6% that was set beforehand, as do its trends. It had no case like this one, so this counts as unchecked."], "vertical_ionisation_energy_eV": {"ωB97M-V": 8.99, "PBE0-D3(BJ)": 8.76, "r²SCAN-D4": 8.61, "B2GP-PLYP-D3(BJ)": 8.89}, "Hartree–Fock_orbitals_[binding_eV,kinetic_eV,electrons]": [[10.1, 28.7, 2, "moved to the ionisation energy"], [12.0, 27.4, 4], [12.4, 26.3, 4], [12.7, 24.4, 2], [13.0, 24.5, 2], [13.7, 23.4, 6], [14.1, 23.3, 2], [14.7, 25.8, 4], [14.8, 23.3, 2], [15.1, 24.6, 4], [15.5, 26.8, 2], [15.7, 23.6, 4], [16.0, 22.9, 4], [17.6, 19.1, 2], [25.4, 33.1, 4], [26.6, 28.2, 2], [29.6, 16.1, 6], [30.3, 14.4, 2], [52.5, 46.5, 6], [91.5, 36.1, 2], [305.1, 435.9, 6]], "BEB_cross_section_Å²": {"10 eV": 0.185, "12 eV": 0.557, "15 eV": 2.8, "20 eV": 9.56, "30 eV": 18.7, "50 eV": 26.0, "70 eV": 27.4, "100 eV": 26.4, "200 eV": 20.6, "500 eV": 11.9, "1000 eV": 7.17}, "its_peak": {"eV": 72, "Å²": 27.4}, "BEB_rate_coefficient_for_Maxwellian_electrons_m³_per_s": {"kT = 2 eV": {"value": 5e-16, "with_the_methods'_highest_and_lowest_ionisation_energies": [5e-16, 5.7e-16]}, "kT = 3 eV": {"value": 4.5e-15, "with_the_methods'_highest_and_lowest_ionisation_energies": [4.5e-15, 4.8e-15]}, "kT = 5 eV": {"value": 3.3e-14, "with_the_methods'_highest_and_lowest_ionisation_energies": [3.3e-14, 3.4e-14]}, "kT = 10 eV": {"value": 1.8e-13, "with_the_methods'_highest_and_lowest_ionisation_energies": [1.8e-13, 1.9e-13]}}, "on_G₀W₀'s_levels": {"G₀W₀_levels_[binding_eV,kinetic_eV,electrons,make-up]": [[9.1, 29.0, 2, "30% Ta 5d, 23% Si 3p"], [11.0, 29.1, 2, "64% C 2p"], [11.2, 27.2, 4, "52% Cl 3p, 33% C 2p"], [11.6, 25.4, 4, "96% Cl 3p"], [11.9, 24.9, 2, "78% Cl 3p"], [12.6, 23.3, 4, "86% Cl 3p"], [12.7, 25.6, 2, "74% Cl 3p"], [12.9, 23.5, 2, "82% Cl 3p"], [13.4, 26.7, 2, "71% Cl 3p"], [13.7, 23.8, 2, "42% Cl 3p, 26% C 2p"], [13.7, 27.3, 2, "50% C 2p, 34% H 1s"], [14.0, 24.2, 4, "42% C 2p, 26% H 1s"], [14.1, 27.2, 2, "67% Cl 3p, 20% Ta 5d"], [14.5, 23.6, 4, "50% C 2p, 28% H 1s"], [14.6, 23.6, 2, "48% Cl 3p, 22% C 2p"], [14.8, 22.5, 2, "37% C 2p, 28% Cl 3p"], [15.9, 19.3, 2, "45% C 2p, 27% Si 3s"], [22.2, 33.9, 4, "52% C 2s, 37% H 1s"], [23.1, 28.2, 2, "48% C 2s, 32% H 1s"], [24.6, 16.1, 6, "92% Cl 3s"], [25.3, 14.4, 2, "81% Cl 3s"], [47.4, 46.4, 6, "98% Ta 5p", "DFT's"], [81.9, 36.6, 2, "97% Ta 5s", "DFT's"], [279.2, 435.5, 6, "99% C 1s", "DFT's"]], "BEB_cross_section_Å²": {"10 eV": 0.158, "12 eV": 0.882, "15 eV": 4.64, "20 eV": 12.7, "30 eV": 23.0, "50 eV": 30.6, "70 eV": 31.7, "100 eV": 30.2, "200 eV": 23.2, "500 eV": 13.3, "1000 eV": 7.95}, "its_peak": {"eV": 68, "Å²": 31.7}, "BEB_rate_coefficient_for_Maxwellian_electrons_m³_per_s": {"kT = 2 eV": 7.1e-16, "kT = 3 eV": 6.3e-15, "kT = 5 eV": 4.4e-14, "kT = 10 eV": 2.3e-13}, "agreement": "Its first level, at 9.10 eV, is 1% above ωB97M-V's vertical ionisation energy without its spin–orbit shift. Its peak is 16% above that on Hartree–Fock's levels, and its rate at kT = 3 eV is 41% above theirs."}, "in_ωB97M-V": {"dipole_moment_D": 1.67, "mean_polarisability_Å³": 24.9}, "atoms_in_ωB97X-D3(BJ)_Å": "Ta 0.000 0.000 0.000; C 1.811 1.608 -2.684; Si 0.338 2.051 -1.610; C -1.230 2.259 -2.618; C 0.693 3.673 -0.748; H 2.710 1.431 -2.073; H 2.029 2.452 -3.361; H 1.625 0.712 -3.292; H -2.107 2.403 -1.967; H -1.133 3.157 -3.250; H -1.424 1.394 -3.268; H 0.806 4.463 -1.510; H 1.620 3.629 -0.158; H -0.125 3.964 -0.072; Cl -2.148 -0.250 0.720; Cl 1.900 -1.218 0.336; Cl 0.525 1.507 1.656; Cl -0.425 -1.017 -2.028", "run_times": ["ωB97X-D3(BJ) relaxations of a neutral species, with its vibrations, and its single points in four functionals and with spin–orbit coupling, and its ions at that structure, its Hartree–Fock orbitals and its dipole in small fields, in PySCF (18 atoms): 1,411 s on 16 vCPUs (AMD EPYC).", "ωB97X-D3(BJ) single points of a neutral and its cation, with the neutral's Hartree–Fock orbitals and G0W0 levels, in PySCF (18 atoms): 227 s on 16 vCPUs (AMD EPYC)."]}